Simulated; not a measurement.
{"formula": "HfW2O8", "space_group": "P2_13", "property": "lattice thermal conductivity", "of": {"temperature_K": 300}, "method": {"name": "the phonons' Boltzmann equation with three-phonon, four-phonon and isotope scattering, and wave-like tunnelling between branches, on forces from r²SCAN", "program": "The DFT code, phono3py 4.13 and FourPhonon 1.3, with our own scripts for the force constants", "known_error": "In our tests near 300 K, some in PBEsol, crystals that were too anharmonic for this method or had imaginary modes came out at 0.3 to 4 times the measured value."}, "notes": ["The crystal is taken as perfectly ordered, and any mixing of its elements on one kind of site, as in a solid solution, would usually lower the conductivity, and greatly if their masses differ widely.", "Wavevectors q are in the reciprocal axes of the conventional cell.", "The values leave out spin–orbit coupling.", "The remaining notes are on the crystal's structure and ground state.", "In a wide-gap oxide of Ti, V, Nb, Ta, Mo or W, the gap in r²SCAN is typically 0 to 15% below the measured edge of absorption, by our tests."], "caution": "Some of these results are doubtful; see the notes after them.", "structure": {"cell": {"a": 9.171}, "sites": [["Hf", "4a", 0.2515, 0.2515, 0.2515], ["W", "4a", 0.5913, 0.5913, 0.5913], ["W", "4a", 0.8509, 0.8509, 0.8509], ["O", "4a", 0.4834, 0.4834, 0.4834], ["O", "4a", 0.7418, 0.7418, 0.7418], ["O", "12b", 0.038, 0.8069, 0.8178], ["O", "12b", 0.0446, 0.3028, 0.188]], "relaxed_in": "r²SCAN", "starting_structure": "a calculated one from the Materials Project"}, "values": {"conductivity_W_per_m_K": null}, "ground_state": {"method": "r²SCAN", "program": "dft", "energy_above_hull_meV_per_atom": 40, "magnetic_order": "none"}, "notes_on_the_results": {"notes": ["The conductivity isn't settled, since the calculation gives its phonons a mean width of 9.4% of their frequencies, which is too wide for the method, whose limit is 8%. That width may be the method's error, since the crystal has stiff bonds, with phonons up to 1041 cm⁻¹, and where such bonds swing, as in a molecular ion, this method can overstate four-phonon scattering. Without four-phonon scattering, whose calculated rates are unsure once they are so high, the mean width would be 4.5%. The fitted force constants give no imaginary phonon.", "The solution itself came to 0.74 W/(m K), as a mean over directions. That and the figures below may be far off, and count as no values. In our tests, crystals that were too anharmonic mostly came out at 0.4 to 0.9 times their measured conductivities, but CuI at 4 times. The force constants were fitted to the forces in 32 randomly displaced supercells, with Born charges found by perturbation theory with r²SCAN.", "The heat capacity is 1.76 MJ/(m³ K). In displacements as large as classical thermal motion's, the cubic forces are 14% of the harmonic ones. The strongest bonds set that figure, which says little of a loosely held atom. Over all the modes, most of which carry little heat, the phonons' widths are on average 9.4% of their frequencies, and would be 4.5% without four-phonon scattering. Four-phonon collisions make 41% of the scattering of those that carry the heat.", "Half of the heat is carried by phonons below 47 cm⁻¹, and nine tenths below 246, in a spectrum that reaches 1041 and whose widest gap runs from 396 to 758. Half is carried by free paths of over 1.2 nm, in modes that hold 2.3% of the heat capacity. Half is carried by phonons that are faster than 1.1 km/s, and half by those that live longer than 1.3 ps. These medians follow whichever modes still carry the heat, so more scattering can raise them.", "By frequency, in steps of 50 cm⁻¹ from zero, the shares of the heat are 57, 13, 10, 7, 3, 1 and 5%, with 3% above 350. By branch, counted from the lowest at each wavevector, the first 6 carry 19, 13, 6, 2, 3 and 3%, and the other 126 together 52%.", "These are the 8 modes with the largest shares of the heat on this mesh of 125 wavevectors, each with its number of equivalent wavevectors, its frequency, speed and lifetime, and their joint share: branch 1 at q = (1/5, 0, 0), ×6, 13 cm⁻¹, 1.8 km/s, 12 ps, 12.0%; branch 2 at q = (1/5, 0, 0), ×6, 16 cm⁻¹, 2.0 km/s, 7.2 ps, 8.5%; branch 7 at q = (1/5, 1/5, 0), ×12, 47 cm⁻¹, 2.8 km/s, 1.5 ps, 5.8%; branch 3 at q = (1/5, 0, 0), ×6, 33 cm⁻¹, 2.0 km/s, 3.3 ps, 4.1%; branch 1 at q = (1/5, 1/5, 0), ×12, 20 cm⁻¹, 1.6 km/s, 2.5 ps, 3.5%; branch 1 at q = (2/5, 0, 0), ×6, 25 cm⁻¹, 1.3 km/s, 4.0 ps, 1.4%; branch 9 at q = (1/5, 1/5, 1/5), ×8, 54 cm⁻¹, 1.6 km/s, 1.8 ps, 1.4%; branch 2 at q = (1/5, 1/5, 0), ×12, 22 cm⁻¹, 0.86 km/s, 3.0 ps, 1.2%. The modes nearest Γ also stand for the longer waves that the mesh misses, so their shares, and those of the lowest frequencies, depend on the mesh. The four-phonon rates are sampled at random, so the lifetime and share of a mode that is scattered mostly that way can be far off.", "It would be 20% higher without four-phonon scattering, the same with one isotope of each element, and the same by relaxation times, which treat every collision as resisting the flow. Tunnelling between modes gives 78% of it, or 0.58 W/(m K), which is left out of the shares of the heat above. Tunnelling isn't calculated again for any figure in grains, with one isotope or without four-phonon scattering. Our own correction for the longest sound waves, which phono3py's mesh samples poorly, gives 3% of the conductivity. In grains of 100 nm, whose walls scatter every phonon, it is 0.73 W/(m K), or 99% as much.", "At 300 K its phonons are strongly damped. Heat then also shifts their frequencies, which is left out, and can change the value by a third or more. The widths and the four-phonon share may be too high, and the conductivity too low, since the crystal has stiff bonds, with phonons up to 1041 cm⁻¹, and where such bonds swing, as in a molecular ion, this method can overstate four-phonon scattering.", "A separate calculation of its harmonic spectrum, by frozen waves, found no imaginary mode at its own wavevectors."]}, "run_times": {"this_property": ["Drawing of randomly displaced supercells: 4 s on 4 vCPUs (Intel Xeon).", "r²SCAN single point, 36 runs: from 11 s (132 atoms, 1 k-point) to 84 s (220 atoms, 4 k-points) on 16 vCPUs, summing to 19 min.", "r²SCAN DFPT permittivity and Born charges with their ground state (44 atoms, 3×3×3 k-mesh, 3×3×3 k-mesh for the density and further k-points of its own for the field's response): 40 s on 16 vCPUs (AMD EPYC).", "phono3py and FourPhonon, phonon Boltzmann transport with three-phonon scattering and randomly sampled four-phonon processes, after a fit of force constants to given forces (44 atoms, 125 three-phonon q-points): 2.9 min on 16 vCPUs (AMD EPYC).", "Together these used 6.1 vCPU-hours."]}}